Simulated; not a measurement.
{"formula": "Mg3Fe2O5", "space_group": "P-1", "property": "magnetic ground state among collinear orders", "method": {"name": "r²SCAN+U (U = 2.5 eV on Fe)", "program": "dft", "known_error": "On oxides and halides with a U in our tests, it told rightly whether a magnet has a net moment or is an antiferromagnet in 158 of 184, missed measured ordered moments by 0.3 μB on average, and gave an order to 10 of 11 that really have none. Its competing phases and elements may have used any of our builds. Put on one zero, their energies agreed within 0.13 meV per atom in nine of ten, but about one magnetic run in fifty ended in another state."}, "notes": ["The moments are spins alone, and a site's is that within a sphere whose radius is about 0.4 of its atom's shortest bond.", "A label such as O3 counts that element's sites, in the structure's order.", "The crystal's structure is within 0.1 Å of space group C2/m.", "In our tests on oxides, the gap in r²SCAN with a U missed measured ones by 0.5 eV on average, and was about as often too wide as too narrow.", "With a U, an order of the d orbitals can distort a crystal far more than it really does."], "caution": "Some of these results are doubtful; see the notes after them.", "values": {"magnetic_order": "antiferromagnetic", "kind_of_order_is_decided_in_this_method": true, "net_moment_μB_per_formula_unit": 0.0, "site_moments_μB": {"Fe": [3.43, -3.43], "O3": [0.03, -0.03], "O2": [0.07, -0.07]}, "list_of_orders": [{"order": "spins opposed in none of the Fe–Fe pairs at 2.98 Å, half at 3.03 Å, all at 4.22 Å, all at 4.30 Å and half at 5.20 Å", "energy_meV_per_magnetic_atom": -32}, {"order": "the ground state's order (spins opposed in none of the Fe–Fe pairs at 2.98 Å, half at 3.03 Å, all at 4.22 Å, all at 4.30 Å and all at 5.20 Å)", "energy_meV_per_magnetic_atom": -32}, {"order": "spins opposed in none of the Fe–Fe pairs at 2.98 Å, half at 3.03 Å, all at 4.22 Å, all at 4.30 Å and none at 5.20 Å", "energy_meV_per_magnetic_atom": -31}, {"order": "spins opposed in all of the Fe–Fe pairs at 2.98 Å, half at 3.03 Å, all at 4.22 Å, all at 4.30 Å and all at 5.20 Å", "energy_meV_per_magnetic_atom": -24}, {"order": "parallel spins", "energy_meV_per_magnetic_atom": 0}]}, "structure": {"cell": {"a": 4.206, "b": 5.21, "c": 5.233, "alpha": 81.6, "beta": 66.64, "gamma": 66.86}, "sites": [["Mg", "1a", 0, 0, 0], ["Mg", "2i", 0.3992, 0.8032, 0.3953], ["Fe", "2i", 0.1959, 0.4025, 0.2044], ["O", "1d", 0.5, 0, 0], ["O", "2i", 0.1038, 0.186, 0.6112], ["O", "2i", 0.3055, 0.6031, 0.7871]], "relaxed_in": "r²SCAN+U (U = 2.5 eV on Fe)", "starting_structure": "a calculated one from the Materials Project"}, "ground_state": {"method": "r²SCAN+U", "program": "dft", "energy_above_hull_meV_per_atom": 16}, "notes_on_the_results": {"notes": ["By their coarse meshes of k-points, the list's energies can be several meV off.", "The crystal's relaxation began in space group C2/m with 10 atoms in the primitive cell, and didn't keep that symmetry.", "Learned potentials relaxed some other structures of this formula and put them higher, and DFT didn't calculate them, so one may still be lower.", "The lowest calculated mixture of competing phases rests on the fitted energy of Fe, with which that metal's compounds are usually off by 0.1 eV for each of its atoms, and seldom by over 0.3. Alloys and other metal-rich compounds of Fe are left out in r²SCAN+U, and one of them might lower the mixture.", "Spins are parallel out to 2.98 Å, and opposed in half of the Fe–Fe pairs at 3.03 Å and in all at 4.21 Å. The spins form alternating (1 −1 1) layers, 2.5 Å apart. The pairs that O bridges at over 140° are Fe–O–Fe at 4.21 Å (177°) and 4.31 Å (180°), all opposed.", "This is the lowest state found from 18 collinear starts. The list's distances and energies, per Fe, are from rougher runs with fewer k-points, on the structure relaxed from parallel spins. With the two compared states relaxed and with the full k-points, this state lies 33 meV per Fe below parallel spins. The list leaves out further states, from −24 up.", "The electrons with a U may settle in several states, and this is the lowest that a search found in this cell. The orbitals with a U have less symmetry than the starting structure, and the atoms were free to follow. A run that starts from free atoms' orbitals, with high parallel spins, ends instead in another insulating state. That lies 4 meV per atom above the lowest state that a search of the orbitals finds, with both on a starting guess that a learned potential had relaxed and DFT hadn't."]}}